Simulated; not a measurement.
{"material": "amorphous Zr₈₇Y₁₃ oxide", "nominal_atomic_percent": {"O": 65.93, "Y": 4.43, "Zr": 29.64}, "how_its_cells_were_made": "The learned potential PET-MAD-S 1.6 cooled 6 melts of about 99 atoms (starting temperature 3600 to 4400 K) at 80 to 830 K/ps, with its pressure corrected to DFT's, to 45% of their starting temperature, and then to 300 K in a few ps. VASP, in r²SCAN+rVV10 without spin, then relaxed each glass's atoms and volume at 0 K. Springs kept the hot anions from pairing. So fast a quench leaves more disorder than a real glass has, and the composition may really crystallise or unmix.", "cell": "Number 2 of 6. One cell's values scatter about the glass's.", "atoms_in_the_cell": {"O": 64, "Y": 4, "Zr": 29}, "structure": {"method": "A learned potential's quench, last relaxed in r²SCAN+rVV10 by our DFT code.", "cubic_cell_side_angstrom": 10.684, "positions_angstrom": {"O": [[7.16, 6.52, 4.56], [7.31, 5.01, 6.83], [2.08, 2.06, 9.87], [5.77, 8.46, 8.37], [0.47, 2.34, 5.01], [6.46, 9.93, 6.4], [7.3, 10.19, 9.93], [9.02, 0.43, 5.48], [9.98, 4.0, 6.6], [8.17, 7.26, 8.75], [4.78, 0.36, 8.66], [9.58, 5.23, 0.68], [5.47, 3.27, 6.54], [2.21, 3.17, 1.46], [1.53, 5.51, 10.59], [3.08, 10.17, 3.76], [2.47, 10.14, 8.9], [9.93, 2.33, 0.71], [0.22, 7.02, 2.7], [3.6, 5.47, 8.84], [6.12, 5.23, 9.37], [4.8, 8.11, 5.33], [9.56, 4.42, 3.48], [3.56, 1.95, 3.81], [6.31, 7.38, 0.17], [4.9, 2.07, 1.4], [1.3, 8.7, 1.3], [7.19, 2.18, 10.02], [8.69, 10.54, 1.47], [4.56, 5.61, 6.13], [3.36, 7.79, 7.97], [2.94, 0.1, 1.08], [1.65, 7.59, 4.88], [8.81, 8.82, 3.82], [3.88, 7.55, 0.22], [7.11, 5.39, 1.68], [2.75, 2.47, 6.45], [6.49, 3.31, 3.9], [2.3, 4.64, 3.94], [9.96, 6.25, 5.32], [4.77, 5.36, 3.54], [5.5, 10.17, 1.04], [9.91, 2.06, 8.77], [8.38, 8.08, 6.33], [9.25, 10.31, 8.32], [3.32, 0.05, 6.35], [0.24, 10.67, 10.37], [4.36, 2.94, 8.92], [1.12, 8.03, 9.67], [0.58, 9.87, 4.58], [3.46, 7.46, 2.9], [2.02, 5.5, 6.39], [10.48, 5.94, 8.6], [6.44, 8.06, 2.65], [1.77, 4.09, 8.49], [0.36, 8.16, 7.22], [6.06, 10.51, 3.82], [8.88, 7.66, 0.81], [8.46, 4.5, 9.0], [0.72, 0.82, 2.8], [4.23, 4.88, 1.03], [7.83, 2.2, 7.07], [8.36, 1.68, 3.41], [0.93, 0.64, 7.12]], "Y": [[8.74, 6.49, 2.99], [8.25, 3.36, 2.14], [10.49, 3.94, 9.66], [6.92, 1.44, 5.17]], "Zr": [[9.57, 0.15, 3.47], [4.97, 6.89, 9.27], [1.85, 8.69, 3.21], [2.97, 3.96, 10.28], [9.87, 1.88, 6.74], [10.3, 8.25, 5.38], [0.34, 4.42, 4.87], [4.45, 9.23, 6.98], [6.75, 3.5, 8.23], [1.18, 1.39, 0.96], [9.0, 5.96, 7.23], [5.12, 6.6, 1.83], [1.72, 6.38, 8.32], [5.6, 1.01, 10.36], [7.86, 5.97, 10.42], [3.25, 6.37, 4.77], [2.97, 1.3, 8.15], [2.7, 9.13, 10.63], [0.51, 9.75, 8.44], [2.04, 0.95, 4.99], [3.74, 3.66, 2.71], [7.65, 9.1, 7.97], [0.25, 6.93, 0.7], [6.75, 8.58, 4.72], [9.02, 0.84, 10.14], [4.51, 0.41, 2.65], [6.19, 4.83, 5.12], [7.34, 9.09, 1.09], [3.56, 4.13, 7.16]]}}, "density": {"method": "The volume that VASP's r²SCAN+rVV10 gave after the learned potential's quench.", "known_error": "It was 4% from the measured density (root mean square) in 45 oxide glasses and dense films.", "g_per_cm3": 5.48}, "thermal_conductivity": {"method": "Calculated by the harmonic theory of Allen and Feldman, in r²SCAN+rVV10 without spin, by our plane-wave PAW DFT code. That relaxed the cell's atoms again at its volume, to 0.003 eV/Å, and found its force constants by perturbation theory, at 500 eV and Γ. They were interpolated to 4×4×4 wavevectors, with the long-ranged forces of the Born charges. A mode's diffusivity sums its couplings to the others by the heat flux, and we gave that sum's delta function a Gaussian's standard deviation of 1.2 meV, which is four spacings of the lower half of the modes. The modes have Bose–Einstein statistics, and the structure is frozen at every temperature. Anharmonicity, the long free paths of sound waves, any electrons' heat and a film's interfaces are left out.", "known_error": "It usually reads low, and it failed its check on films. For about 55 bulk oxide glasses at room temperature, it gave a median 0.8 of the measured value, and 0.65 to 1.1 for eight in ten. About a quarter of those were measured as diffusivities, which we multiplied by our own heat capacities. For 19 oxide and nitride films the median was 0.8 too, but that range was 0.5 to 1.6, and it predicted the changes between one laboratory's films no better than assuming none. In–Zn and In–Ga–Zn oxides read 0.45 to 0.75, and no oxide of Hf or Zr could be checked. Other temperatures are nearly unchecked, and the cold values can be much lower still, as Si₃N₄'s was at 100 K.", "at_300_k_w_per_m_k": 1.04, "along_x_y_and_z_at_300_k_w_per_m_k": [0.996, 1.05, 1.07], "by_temperature_w_per_m_k": {"100 K": 0.5, "150 K": 0.712, "200 K": 0.861, "250 K": 0.965, "300 K": 1.04, "400 K": 1.12, "500 K": 1.17, "600 K": 1.2}}, "dielectric_response": {"method": "Perturbation theory in r²SCAN+rVV10 by our DFT code, on a shifted 2×2×2 mesh, with the ions' part from the harmonic modes at Γ. One soft mode can dominate that part in a cell.", "known_error": "These weren't themselves checked against measurements. In 356 oxide cells both constants were a median 2% above those of a method in VASP, whose static constant erred by about 25% against measured oxides. That one was 1.6 to 1.8 times too high for five of nine films with much La or Zr, and only 0.4 to 0.6 of the four highest measured constants, those of Nb₂O₅, SrTa₂O₆, LaLuO₃ and a bismuth borate.", "electronic_dielectric_constant": 4.66, "static_dielectric_constant": 24.4, "mean_born_charges_e": {"O": -2.58, "Y": 3.91, "Zr": 5.14}}, "notes_on_the_results": {"remarks": ["1 of the 6 melts showed Bragg peaks at first, and ended amorphous only when cooled again, faster."]}, "run_times": ["r²SCAN+rVV10 relaxation, perturbation theory with a field and Allen–Feldman sums in our DFT code (97 atoms): 485 s on 16 vCPUs (AMD EPYC)."]}